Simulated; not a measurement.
{"material": "amorphous SiO₂/largely crystalline HfO₂ with an oxide layer of Na", "family": "dipole layers between amorphous silica and largely crystalline hafnia", "design": {"dopant": "Na", "codopant": null, "share": 50}, "added_cations_1e14_per_cm2": {"Na": 7.26}, "method": "Learned potentials made this structure. NEP89 quenched the two films, and PET-MAD relaxed them, and then, with every mass set to 25 u, melted the middle of the stack at 5000 K, held it at 3200 K for 4.5 ps, cooled it to 1400 K in 9 ps and then to 100 K, and relaxed it. r²SCAN at 500 eV (PAW, Γ point, dipole correction) then relaxed it for up to 12 steps, towards 0.12 eV/Å. Atoms tagged 0 stayed where the potentials put them, and those tagged 2 moved as one body. The undoped stacks' and crystalline oxides' values were calculated beforehand in the DFT code, with the same PAW files. A threshold shift is the vacuum step of a blank, which is the same stack with a layer of HfO₂, less this stack's.", "check_against_measurements": "This method missed its check: for six elements, differences between mean shifts were 0.32 V off, where 0.25 was allowed and predicting no change gives 0.44. That supports a large change's direction, and not its size. The other quantities are unchecked. No measured shift was compared for Na.", "limits": "There is no silicon channel, gate metal or fixed charge, and the layer was put at the interface by hand. The potentials have no explicit long-range electrostatics. PET-MAD's energies favour large dipoles more than r²SCAN's do, so it probably exaggerates differences between layers. The slab's free faces can set its gap. The melt's height is fixed by an assumed volume for each oxide, which the added thickness mostly repeats.", "note": "This is one small glass. Its step scatters from glass to glass by 0.6 to 1.2 V, depending on the layer, so only the mean of many is a prediction. A state's shares are as the DFT code divides it among the atoms, and another division would give other shares.", "zero_of_the_shifts": "The blank only adds HfO₂ to HfO₂, which should shift nothing, yet its vacuum step lies 0.26 ± 0.05 V from that of the stack with no layer, for an unknown cause. So the zero of these shifts is unsure by about that much, and those from the blank were mostly more negative than the measured ones.", "threshold_shift_of_all_cells_V": {"mean": -1.595, "standard_error": 0.097, "cells": 127, "mean_from_the_stack_with_no_layer": -1.33}, "r2SCAN": {"vacuum_step_hafnia_less_silica_eV": -0.547, "slab_gap_eV": 3.973, "highest_filled_state_shares": {"Si": 0.04, "O": 0.94, "Hf": 0.0, "Na": 0.01}, "lowest_empty_state_shares": {"Si": 0.1, "O": 0.61, "Hf": 0.15, "Na": 0.14}, "threshold_shift_V": -0.961, "largest_force_left_eV_per_angstrom": 0.135, "dopants": {"Na": {"effective_coordination_number": 4.38, "oxygen_bond_angstrom": 2.457, "share_of_its_oxygens_on_Si": 0.51, "share_of_its_oxygens_on_Hf": 0.65}}, "Si_O_Si_bridges": 42, "oxygens_on_one_Si": 12, "O_O_bonds": 0}, "structure_from_the_learned_potentials": {"cell_angstrom": [10.5, 10.5, 28.0], "elements": "Si O O O O O O Si O Si O O Si O Si Si O O O O O O O Si O Si Si Si O Si O O Si O Si O O O Si Si O O O O O O Si Si O O O O O O Si Si O O O O O Si Si O O O O Si O Si O Si O Hf Hf O Hf Hf Hf O O Hf Hf O O Hf Hf O Hf O O O O O O O Hf O Hf Hf O O O Hf O O O O O O Hf O O Hf O O O Hf O O O Hf O O O Hf O Hf O O O O O O O Hf Hf O Hf Hf O O O O O Na Na O Na O Na Na Na Na Na O", "tags": "000101010101000101100110101010011100000101101001111000110010110010111110122221212221221211212122211112212211221111111222222112211121212112212111111111111111", "positions_angstrom": [[4.192, 7.309, 6.127], [10.113, 2.678, 6.803], [5.676, 0.878, 5.005], [4.959, 3.939, 11.174], [7.445, 2.252, 6.511], [4.469, 6.531, 11.953], [2.158, 2.069, 6.282], [5.615, 7.749, 11.706], [2.629, 6.923, 5.9], [0.384, 2.458, 12.423], [1.363, 6.406, 8.228], [2.579, 4.921, 10.647], [7.486, 5.762, 8.462], [6.693, 7.176, 8.349], [5.198, 10.013, 5.824], [8.792, 0.199, 9.648], [8.448, 8.192, 6.261], [7.694, 5.201, 9.949], [0.006, 4.931, 14.41], [10.499, 6.681, 5.86], [5.989, 3.708, 5.138], [3.174, 1.685, 15.303], [1.773, 7.083, 13.881], [3.377, 1.341, 7.078], [9.494, 7.114, 10.556], [1.363, 6.176, 6.6], [0.822, 10.135, 11.204], [5.959, 2.256, 5.888], [5.773, 9.042, 12.625], [1.162, 3.162, 6.964], [6.44, 9.789, 6.846], [8.864, 5.096, 12.167], [1.76, 3.587, 10.114], [10.378, 10.223, 9.872], [8.837, 1.728, 7.108], [5.156, 6.067, 5.768], [8.263, 9.516, 8.664], [6.666, 4.734, 7.508], [5.213, 7.354, 8.965], [9.187, 4.412, 13.577], [4.788, 8.552, 5.221], [4.043, 2.197, 12.926], [4.745, 5.879, 9.478], [4.737, 2.256, 6.988], [8.034, 0.321, 11.024], [1.644, 3.34, 8.519], [6.424, 5.077, 5.914], [5.064, 2.414, 11.713], [8.402, 10.313, 13.974], [4.736, 1.205, 10.6], [6.555, 2.148, 12.2], [8.926, 6.031, 7.778], [8.643, 1.626, 8.716], [3.774, 10.405, 6.494], [3.073, 2.732, 14.082], [8.352, 6.232, 11.126], [4.245, 7.67, 7.725], [7.83, 5.786, 5.413], [5.212, 8.349, 10.219], [1.404, 4.589, 6.277], [9.47, 2.847, 13.14], [0.557, 8.068, 13.492], [8.938, 6.659, 6.268], [8.978, 0.225, 6.496], [0.37, 0.882, 12.113], [2.813, 1.052, 8.575], [0.398, 3.413, 11.046], [3.192, 0.994, 10.131], [2.555, 2.342, 10.743], [4.182, 5.315, 10.871], [7.031, 6.973, 11.72], [8.029, 9.513, 7.054], [4.131, 9.382, 19.366], [9.416, 1.588, 22.568], [4.168, 9.421, 21.467], [0.67, 7.982, 22.991], [5.917, 1.586, 22.568], [9.311, 3.588, 18.758], [9.416, 6.837, 22.567], [3.339, 4.285, 14.42], [2.418, 8.305, 21.174], [7.666, 9.424, 21.47], [2.418, 6.834, 22.564], [4.071, 4.227, 19.285], [0.664, 5.542, 22.934], [0.667, 4.171, 21.465], [1.861, 5.282, 15.429], [7.662, 5.544, 22.94], [9.518, 0.116, 18.76], [0.667, 9.45, 19.326], [7.668, 2.736, 22.994], [5.822, 7.005, 18.145], [5.918, 3.057, 21.179], [3.198, 6.552, 16.177], [7.668, 7.985, 22.995], [4.166, 7.982, 22.993], [7.666, 4.174, 21.468], [3.87, 9.057, 14.773], [9.228, 6.082, 15.808], [5.805, 5.082, 18.622], [7.784, 9.502, 19.264], [2.417, 3.054, 21.173], [4.165, 2.733, 22.993], [2.431, 0.02, 18.818], [7.662, 0.295, 22.943], [9.405, 0.335, 20.983], [5.908, 0.784, 14.51], [9.59, 7.532, 13.931], [0.67, 2.733, 22.992], [2.413, 0.33, 20.982], [2.339, 8.254, 15.68], [0.572, 6.824, 16.336], [0.715, 8.727, 12.002], [6.896, 0.193, 12.831], [0.936, 1.514, 18.558], [2.552, 9.809, 16.944], [3.578, 1.607, 18.436], [0.668, 9.421, 21.466], [9.416, 8.309, 21.179], [5.912, 0.334, 20.983], [0.664, 0.292, 22.935], [4.167, 4.172, 21.466], [2.414, 5.58, 20.981], [8.566, 1.823, 18.413], [5.697, 10.131, 17.177], [5.917, 6.834, 22.567], [5.911, 5.583, 20.981], [5.941, 8.872, 18.635], [9.252, 4.749, 17.232], [1.886, 3.916, 16.849], [4.168, 0.291, 22.938], [0.676, 4.155, 19.366], [5.918, 8.307, 21.179], [1.527, 2.695, 13.522], [9.405, 5.584, 20.982], [2.374, 3.198, 18.596], [4.485, 0.151, 15.675], [9.417, 3.058, 21.179], [2.417, 1.585, 22.566], [9.167, 9.157, 15.309], [4.167, 5.54, 22.937], [8.027, 4.743, 14.637], [7.541, 4.255, 19.378], [0.719, 9.283, 14.639], [8.163, 7.699, 16.192], [8.132, 3.066, 10.781], [1.208, 6.734, 10.447], [2.39, 10.235, 10.767], [10.185, 7.922, 8.652], [5.881, 4.217, 16.963], [5.174, 5.704, 15.391], [5.914, 1.719, 18.995], [0.679, 6.706, 19.046], [1.025, 1.084, 15.991], [6.835, 2.871, 15.422], [9.731, 10.239, 16.838]]}, "structure_after_r2SCAN": {"cell_angstrom": [10.5, 10.5, 28.0], "elements": "Si O O O O O O Si O Si O O Si O Si Si O O O O O O O Si O Si Si Si O Si O O Si O Si O O O Si Si O O O O O O Si Si O O O O O O Si Si O O O O O Si Si O O O O Si O Si O Si O Hf Hf O Hf Hf Hf O O Hf Hf O O Hf Hf O Hf O O O O O O O Hf O Hf Hf O O O Hf O O O O O O Hf O O Hf O O O Hf O O O Hf O O O Hf O Hf O O O O O O O Hf Hf O Hf Hf O O O O O Na Na O Na O Na Na Na Na Na O", "tags": "000101010101000101100110101010011100000101101001111000110010110010111110122221212221221211212122211112212211221111111222222112211121212112212111111111111111", "positions_angstrom": [[4.192, 7.309, 6.127], [10.113, 2.678, 6.803], [5.676, 0.878, 5.005], [4.949, 3.969, 11.105], [7.445, 2.252, 6.511], [4.429, 6.557, 11.929], [2.158, 2.069, 6.282], [5.567, 7.782, 11.69], [2.629, 6.923, 5.9], [0.298, 2.6, 12.422], [1.363, 6.406, 8.228], [2.551, 4.959, 10.638], [7.486, 5.762, 8.462], [6.693, 7.176, 8.349], [5.198, 10.013, 5.824], [8.742, 0.214, 9.66], [8.448, 8.192, 6.261], [7.709, 5.224, 9.953], [-0.125, 5.08, 14.496], [10.499, 6.681, 5.86], [5.989, 3.708, 5.138], [3.029, 1.895, 15.32], [1.638, 7.268, 14.035], [3.377, 1.341, 7.078], [9.459, 7.201, 10.51], [1.363, 6.176, 6.6], [0.737, 10.238, 11.273], [5.959, 2.256, 5.888], [5.691, 9.05, 12.64], [1.162, 3.162, 6.964], [6.44, 9.789, 6.846], [8.873, 5.245, 12.192], [1.71, 3.636, 10.108], [10.324, 10.281, 9.92], [8.837, 1.728, 7.108], [5.156, 6.067, 5.768], [8.263, 9.516, 8.664], [6.666, 4.734, 7.508], [5.213, 7.354, 8.965], [9.098, 4.552, 13.616], [4.788, 8.552, 5.221], [3.982, 2.466, 12.988], [4.737, 5.886, 9.46], [4.737, 2.256, 6.988], [7.934, 0.343, 11.004], [1.644, 3.34, 8.519], [6.424, 5.077, 5.914], [5.0, 2.491, 11.759], [8.306, 10.435, 13.963], [4.643, 1.233, 10.705], [6.49, 2.19, 12.219], [8.926, 6.031, 7.778], [8.643, 1.626, 8.716], [3.774, 10.405, 6.494], [2.96, 2.966, 14.115], [8.334, 6.309, 11.104], [4.245, 7.67, 7.725], [7.83, 5.786, 5.413], [5.175, 8.374, 10.197], [1.404, 4.589, 6.277], [9.394, 2.994, 13.155], [0.417, 8.233, 13.612], [8.938, 6.659, 6.268], [8.978, 0.225, 6.496], [0.286, 1.02, 12.133], [2.813, 1.052, 8.575], [0.33, 3.508, 11.012], [3.124, 1.03, 10.157], [2.48, 2.384, 10.743], [4.154, 5.34, 10.851], [6.99, 7.024, 11.664], [8.029, 9.513, 7.054], [3.715, 9.774, 19.499], [8.991, 2.02, 22.689], [3.743, 9.854, 21.588], [0.244, 8.415, 23.112], [5.492, 2.019, 22.689], [8.899, 4.002, 18.898], [8.991, 7.27, 22.688], [3.156, 4.51, 14.52], [1.993, 8.737, 21.295], [7.241, 9.857, 21.591], [1.992, 7.266, 22.685], [3.648, 4.644, 19.4], [0.238, 5.974, 23.054], [0.242, 4.603, 21.586], [1.682, 5.501, 15.547], [7.237, 5.976, 23.061], [9.135, 0.52, 18.845], [0.249, 9.84, 19.456], [7.243, 3.169, 23.115], [5.463, 7.452, 18.299], [5.492, 3.489, 21.3], [2.977, 6.762, 16.379], [7.243, 8.418, 23.116], [3.741, 8.415, 23.114], [7.24, 4.606, 21.589], [3.697, 9.225, 14.963], [9.021, 6.297, 15.819], [5.39, 5.523, 18.757], [7.389, 9.942, 19.396], [1.992, 3.487, 21.294], [3.74, 3.166, 23.114], [2.023, 0.365, 18.927], [7.237, 0.727, 23.064], [8.98, 0.767, 21.104], [5.759, 0.8, 14.465], [9.451, 7.686, 14.012], [0.244, 3.165, 23.113], [1.987, 0.762, 21.103], [2.148, 8.48, 15.855], [0.333, 6.99, 16.438], [0.604, 8.866, 12.117], [6.786, 0.242, 12.83], [0.513, 1.871, 18.683], [2.174, 10.056, 17.097], [3.154, 1.97, 18.615], [0.242, 9.853, 21.587], [8.99, 8.741, 21.3], [5.487, 0.766, 21.104], [0.238, 0.724, 23.056], [3.742, 4.604, 21.586], [1.988, 6.012, 21.102], [8.178, 2.243, 18.472], [5.372, 10.561, 17.344], [5.492, 7.267, 22.688], [5.486, 6.016, 21.102], [5.549, 9.3, 18.821], [8.826, 4.934, 17.232], [1.581, 4.105, 16.934], [3.742, 0.724, 23.059], [0.274, 4.573, 19.469], [5.493, 8.74, 21.3], [1.452, 2.893, 13.482], [8.979, 6.016, 21.103], [1.968, 3.549, 18.761], [4.346, 0.392, 15.68], [8.991, 3.491, 21.3], [1.992, 2.017, 22.686], [9.016, 9.383, 15.405], [3.741, 5.973, 23.058], [7.891, 4.902, 14.614], [7.135, 4.697, 19.495], [0.548, 9.456, 14.756], [7.968, 7.91, 16.195], [8.064, 3.086, 10.821], [1.154, 6.76, 10.49], [2.301, 10.297, 10.812], [10.219, 7.983, 8.63], [5.56, 4.612, 17.134], [4.941, 5.928, 15.409], [5.436, 2.142, 19.098], [0.694, 7.088, 19.255], [0.841, 1.505, 16.151], [7.135, 3.351, 16.178], [9.354, 10.57, 16.93]]}, "run_times": ["melt and quench of 2 cells with the learned potential PET-MAD, 64 runs (156 atoms): 2,113 to 5,849 s each on 4 vCPUs (AMD EPYC, Intel Xeon).", "r²SCAN relaxation, 127 runs (156 atoms): 108 to 734 s each on 16 vCPUs (AMD EPYC, Intel Xeon).", "HSE06 single point, 4 runs (156 atoms): 373 to 751 s each on 16 vCPUs (AMD EPYC, Intel Xeon)."]}